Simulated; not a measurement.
{"formula": "Sr5Al9", "space_group": "R-3m", "property": "surface energy and work function", "of": {"face": "(0 1 -1 2)", "termination": "Al, with Sr at 0.18 Å beneath it as cut"}, "method": {"name": "r²SCAN on a slab", "program": "dft", "known_error": "In our r²SCAN tests, work functions were 0.2 eV too low on average and up to 0.7 (37 faces of 16 crystals), and five elements' mean surface energies within 21% of measurement; compounds' are untested."}, "notes": ["The surface stress is rough: in our test on one face of a metal, it went from 0.8 to 1.9 N/m with the mesh and the thickness.", "The cut breaks 33.2 Sr–Al (3.36 to 3.96 Å), 8.3 Sr–Sr (3.56 to 3.83 Å) and 5.5 Al–Al (2.87 Å) bonds per nm², for the two new faces together.", "The slab is bare and stoichiometric. A learned potential (PET-OMat) chose its cut and starting positions, from which r²SCAN relaxed it. A reconstruction may have been missed, and no other thickness was tried."], "structure": {"cell": {"a": 5.861, "c": 35.612}, "sites": [["Sr", "3a", 0, 0, 0], ["Sr", "6c", 0, 0, 0.1832], ["Sr", "6c", 0, 0, 0.283], ["Al", "3b", 0, 0, 0.5], ["Al", "6c", 0, 0, 0.3764], ["Al", "18h", 0.1632, 0.8368, 0.1011]], "relaxed_in": "r²SCAN", "starting_structure": "a measured one from the Crystallography Open Database", "slab": {"atoms": 42, "thickness_A": 14.6, "surface_cell": {"a": 5.86, "b": 12.34, "gamma": 90.0}}}, "values": {"surface_energy_J_per_m2": 0.88, "work_function_eV": 2.64, "tensile_surface_stress_averaged_over_directions_N_per_m": 1.0, "outer_atoms_move_out_from_slab_middle_A": {"Al": -0.32}}, "ground_state": {"method": "r²SCAN", "program": "dft", "energy_above_hull_meV_per_atom": 0, "magnetic_order": "none"}, "notes_on_the_results": {"notes": ["Another cut of this face gives 0.79 J/m²."]}, "run_times": {"this_property": ["The learned potential PET-OMat, first guess at the structure, which DFT may not use (14 atoms): 13 s on 4 vCPUs (AMD EPYC).", "The learned potential PET-OMat, screening and relaxations of candidate slabs, 3 runs (at most 112 atoms): from 2.6 min (1 face) to 7.9 min (12 faces) on 16 vCPUs (AMD EPYC), summing to 13 min.", "r²SCAN relaxation in a fixed cell (14 atoms, 49 k-points, cell with vacuum, 4 steps): 38 s on 4 vCPUs (Intel Xeon 6975P-C).", "r²SCAN relaxation in a fixed cell (28 atoms, 28 k-points, cell with vacuum, 5 steps): 3 s on one H100 GPU.", "r²SCAN relaxation in a fixed cell, 4 runs (cell with vacuum): from 40 s (42 atoms, 21 k-points, 5 steps) to 91 s (42 atoms, 21 k-points, 6 steps) on 16 vCPUs, summing to 4.9 min.", "r²SCAN single point, 3 runs: from 16 s (14 atoms, 100 k-points, cell with vacuum) to 2.7 min (28 atoms, 60 k-points, cell with vacuum) on 4 vCPUs (Intel Xeon 6975P-C), summing to 3.9 min.", "r²SCAN single point, 8 runs: from 24 s (14 atoms, 650 k-points) to 3.3 min (84 atoms, 25 k-points, cell with vacuum) on 16 vCPUs, summing to 7.8 min.", "Together these used 7.2 vCPU-hours and 3 s of an H100.", "These runs were for 6 cuts of its faces together."]}}